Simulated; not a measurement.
{"formula": "Na2NiFeF7", "space_group": "Imma", "property": "band gap and magnetic moments under pressure", "method": {"name": "r²SCAN+U (U = 2.4 eV on Ni and 2.5 eV on Fe), from cells of slightly less and more volume with the shape and atoms relaxed, at 0 K", "program": "dft", "known_error": "In our tests of r²SCAN on nine mostly stiff crystals without moments, the gap's dE/d ln V was on average 1.0 eV from the measured one and its dE/dP 7 meV per GPa, though a soft crystal's error per GPa can be many times that, and those tests say nothing of a magnet's slopes."}, "notes": ["The remaining notes are on the crystal's structure and ground state.", "In our tests on five chlorides and bromides, the gap in r²SCAN with a U was up to 1.5 eV too narrow. We have tested no fluoride, whose gap may be several eV too narrow.", "r²SCAN+U can choose the wrong magnetic order, or give one to a crystal that really has none."], "structure": {"cell": {"a": 7.198, "b": 10.289, "c": 7.44}, "sites": [["Na", "4a", 0, 0, 0], ["Na", "4c", 0.25, 0.25, 0.25], ["Ni", "4d", 0.25, 0.25, 0.75], ["Fe", "4b", 0, 0, 0.5], ["F", "4e", 0, 0.25, 0.8537], ["F", "8h", 0, 0.0918, 0.2688], ["F", "16j", 0.1998, 0.1161, 0.5638]], "relaxed_in": "r²SCAN+U (U = 2.4 eV on Ni and 2.5 eV on Fe)", "starting_structure": "a calculated one from the Materials Project"}, "values": {"gap_slope_with_pressure_meV_per_GPa": -40.4, "gap_slope_with_log_volume_eV": 2.65, "least_direct_gap_slope_with_log_volume_eV": 2.65, "log_moment_slope_with_log_volume": 0.03, "hydrostatic_bulk_modulus_GPa": 65.6}, "ground_state": {"method": "r²SCAN+U", "program": "dft", "energy_above_hull_meV_per_atom": 2, "band_gap_eV": 2.63, "magnetic_order": "ferrimagnetic"}, "notes_on_the_results": {"notes": ["With 2% less and more volume (steps of 0.02 in ln V), and the shape and atoms relaxed, in the same magnetic order, the pressure changes by +1.37 and −1.25 GPa, which is a bulk modulus of 65.6 GPa. Each 1% of volume changes a by 0.31%, b by 0.28% and c by 0.42%.", "The r²SCAN+U gap changes by −53 meV when squeezed and by +53 meV when stretched, so dE/d ln V is 2.65 eV and dE/dP is −40.4 meV per GPa.", "The gap stays direct, so the least direct gap has nearly the same slope.", "The integral of the spin density's size, which is 0.62 μB per atom, changes by −0.06% when squeezed and by +0.06% when stretched, so d ln m/d ln V is 0.03. The net moment doesn't change."]}, "run_times": {"this_property": ["r²SCAN+U relaxation in a fixed cell, 6 runs (22 atoms, 144 k-points, spin-polarised): from 16 s (1 step) to 31 s (4 steps) on 16 vCPUs (AMD EPYC), summing to 2.4 min.", "r²SCAN+U single point with band energies, 3 runs (22 atoms, 144 k-points, bands at 19 k-points, spin-polarised): 15 to 18 s each on 16 vCPUs (AMD EPYC), summing to 49 s.", "Together these used 52 vCPU-minutes."]}}